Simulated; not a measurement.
{"formula": "BaSmAuTe3", "space_group": "Cmcm", "property": "refractive index and optical absorption", "method": {"name": "r²SCAN+rVV10 by independent particles, moved to HSE06's gap, without excitons, local fields, phonons or spin–orbit coupling", "program": "our DFT code", "known_error": "We have no test with 4f electrons held in the core, and in our tests on 54 other crystals with direct gaps over 1.2 eV, it missed the refractive index measured below the gap by 3% on average."}, "notes": ["If p, d or f levels of Au and Te form a band edge, spin–orbit coupling mixes them, which can brighten a weak or forbidden transition, though not one that parity forbids, and can shrink the spread between polarisations. The 4f electrons of Sm are held in the core, so every transition from or to them is missing, and the real crystal can absorb light below these onsets.", "The onsets share the error of HSE06's gap. In our tests on six semiconductors with 4f electrons in the core, HSE06's gap was narrower than the measured one, mostly an edge of absorption, by 0.35 eV on average and by up to 0.6.", "The remaining notes are on the crystal's structure and ground state.", "Sm is calculated as trivalent, with its 4f electrons held in the core, so their moment and levels are left out. Its PAW file is pslibrary's, regenerated with an added f projector that was set by agreement with VASP.", "Sm's empty 4f level may really lie below the conduction band, and narrow the gap.", "Without spin–orbit coupling, a narrow gap in r²SCAN+rVV10 of a compound of Sb, Te, Hg or Tl can be too wide as well as too narrow.", "With spin–orbit coupling a gap in r²SCAN+rVV10 is usually too narrow, so it needn't be nearer the real one than the gap without.", "The ground state's values with spin–orbit coupling are our DFT code's without it, plus the changes that VASP finds in r²SCAN, since our DFT code can't add it with our PAW files that hold 4f electrons in the core."], "caution": "Some of these results are doubtful; see the notes after them.", "structure": {"cell": {"a": 4.482, "b": 14.992, "c": 11.5}, "sites": [["Ba", "4c", 0, 0.2437, 0.25], ["Sm", "4a", 0, 0, 0], ["Au", "4c", 0, 0.5342, 0.25], ["Te", "4c", 0, 0.9202, 0.25], ["Te", "8f", 0, 0.358, 0.5546]], "relaxed_in": "r²SCAN+rVV10", "starting_structure": "a calculated one from the Alexandria database"}, "values": {"refractive_index_at_long_wavelengths": 2.99, "electronic_permittivity": 8.96, "refractive_index_at_589_nm": 3.51, "refractive_index_at_589_nm_by_polarisation": {"along a": 3.51, "along b": 3.45, "along c": 3.58}, "birefringence_at_long_wavelengths": 0.082, "birefringence_at_589_nm": 0.126, "abbe_number": null, "onset_of_direct_absorption_at_1_per_μm_eV": 1.79, "onset_above_band_gap_eV": 0.67, "onset_of_direct_absorption_at_10_per_μm_eV": 2.63, "direct_absorption_at_589_nm_per_μm": 3.7, "efficiency_of_an_ideal_solar_cell_0.5_μm_thick_by_direct_absorption_percent": 18.9}, "ground_state": {"method": "r²SCAN+rVV10", "program": "our DFT code", "energy_above_hull_meV_per_atom": 0, "magnetic_order_without_4f_moments": "none"}, "notes_on_the_results": {"notes": ["Every transition is moved up by 0.37 eV, which makes the least direct gap 1.42 eV, as in HSE06. The band gap in HSE06 is 1.12 eV, and without phonons nothing is absorbed between the two.", "The transition across r²SCAN+rVV10's least direct gap, at Γ, is weak: its Kane energy 2|p|²/m is 0.17 eV, as a mean over polarisations (0.52 along a, 0.00 along b and 0.00 along c). The first transition at that point whose mean Kane energy is 1 eV or more lies 0.53 eV higher.", "Direct absorption that is under 1 per μm, but can still matter in a thick piece, begins at the least direct gap of 1.42 eV.", "Some polarisation reaches 1 per μm at 1.43 eV, and at 2.11 eV all of them do, a spread of 0.68 eV. By axis, it is first reached at 1.43 eV along a, 1.80 eV along b and 2.11 eV along c. In between, the strongest absorption falls back to 1.8 per μm, at 1.73 eV.", "Up to 8 eV, the mean ε₂, smoothed by 0.1 eV, has a peak of 17 at 3.4 eV.", "Light of 589 nm lies above the direct gap, so the index there is the real part of a complex one, which we haven't tested and which can change fast with the wavelength. The mean index rises by 0.3333 from 656 to 486 nm, for an Abbe number of 7.5, which doesn't count, since the crystal absorbs at or near those wavelengths.", "Sunlight (AM1.5G) offers 43.9 mA/cm² above the band gap of 1.12 eV, of which a film 500 nm thick on a mirror, with no reflection at its front, absorbs 25.3 by direct transitions. With only the radiative loss of a perfect absorber with that gap, a film's efficiency would be 18.9%.", "Spin–orbit coupling, which is left out, narrows the least direct gap by an estimated 0.19 eV, and may move the onsets by as much. The absorption at 589 nm could then be much stronger.", "The remaining notes are on the crystal's structure and ground state.", "The ground state's band edges weren't searched for again with spin–orbit coupling, so its gap with that may be too wide."]}, "run_times": {"this_property": ["Our DFT code, HSE06 single point with band energies (12 atoms, 48 k-points, bands at 1 k-point): 1.8 min on 32 vCPUs (Intel Xeon).", "Our DFT code, r²SCAN+rVV10 single point with independent-particle optics (12 atoms, 96 k-points, 175 bands, k·p interpolation between the k-points): 2.4 min on 4 vCPUs (Intel Xeon).", "Our DFT code, r²SCAN+rVV10 single point with independent-particle optics (12 atoms, 96 k-points, 1 k-point for the optics, 40 empty bands): 76 s on 4 vCPUs (Intel Xeon).", "Together these used 72 vCPU-minutes."]}}